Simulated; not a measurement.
{"formula": "MnFePt2", "space_group": "Cmmm", "property": "altermagnetism and spin splitting", "method": {"name": "r²SCAN", "program": "dft", "known_error": "Its classing of a given order agreed with a second analysis for all 137 antiferromagnets in our tests, so it is as sure as the calculated order and structure."}, "notes": ["In the calculated order, spins are opposed in all of the Fe–Fe pairs at 2.80 Å and in all of the Mn–Mn pairs at 2.80 Å. The real crystal's pattern can be another.", "The values leave out spin–orbit coupling.", "The remaining notes are on the crystal's structure and ground state.", "r²SCAN puts the magnetic metals Cr, Fe and Co too low in energy beside many of their compounds, so one that has been made can seem unstable, most of all where that element is among its competing phases.", "r²SCAN can give a metal moments that are too large, or that the real one lacks, and can choose the wrong order."], "caution": "The crystal's structure or ground state is in some doubt; see the notes after the results.", "structure": {"cell": {"a": 5.615, "b": 7.268, "c": 2.804}, "sites": [["Mn", "2a", 0, 0, 0], ["Fe", "2b", 0.5, 0, 0], ["Pt", "4f", 0.25, 0.25, 0.5]], "relaxed_in": "r²SCAN", "starting_structure": "a calculated one from the Alexandria database"}, "values": {"is_altermagnet": false, "largest_spin_moment_within_a_sphere_μB": 3.98}, "ground_state": {"method": "r²SCAN", "program": "dft", "energy_above_hull_meV_per_atom": 33, "magnetic_order": "antiferromagnetic"}, "notes_on_the_results": {"notes": ["It isn't an altermagnet, since a translation takes one spin's atoms to the other's, which makes the two spins' bands the same at every k-point. None of the orders that were searched is one.", "The remaining notes are on the crystal's structure and ground state.", "Another structure of this formula, one from the Materials Project in space group P4/mmm, lies 15 meV per atom below the crystal."]}}